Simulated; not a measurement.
{"formula": "YFeNiSi2", "space_group": "I-4m2", "property": "phonon-limited electrical resistivity", "method": {"name": "An attempt at harmonic phonons and their coupling to the electrons by linear response in r²SCAN, without spin–orbit coupling, and then at the Boltzmann equation, whose result our own script scales to the converged plasma energy", "program": "dft", "known_error": "In our tests it gave 0.35 to 1.6 times the measured resistivities of 37 compounds, and typically 0.85 times."}, "notes": ["The remaining notes are on the crystal's structure and ground state.", "r²SCAN puts the magnetic metals Cr, Fe and Co too low in energy beside many of their compounds, so one that has been made can seem unstable, most of all where that element is among its competing phases.", "r²SCAN can give a metal moments that are too large, or that the real one lacks, and can choose the wrong order."], "caution": "Some of these results are doubtful; see the notes after them.", "values": {"resistivity_300K_microohm_cm": null}, "structure": {"cell": {"a": 3.969, "c": 9.572}, "sites": [["Y", "2a", 0, 0, 0], ["Fe", "2c", 0, 0.5, 0.25], ["Ni", "2d", 0, 0.5, 0.75], ["Si", "4e", 0, 0, 0.3705]], "relaxed_in": "r²SCAN", "starting_structure": "a calculated one from the Alexandria database"}, "ground_state": {"method": "r²SCAN", "program": "dft", "energy_above_hull_meV_per_atom": 10, "magnetic_order": "antiferromagnetic"}, "notes_on_the_results": {"notes": ["No value is given. The ground state has moments, which a run in PBEsol didn't keep, and this calculation is of the crystal without them.", "The run's numbers follow all the same. They may be far off.", "The DFT code relaxed the crystal again in r²SCAN, where its volume is 2.9% smaller and its cell's proportions change by 5%. Linear response gave its harmonic phonons and their coupling to the electrons, on a mesh that stands for a supercell 12 Å wide. The electrons' smearing of 0.4 eV, with which the phonons were calculated, can hide a weak charge-density wave. For the sums over the Fermi surface, the phonons and their coupling were interpolated onto a much denser mesh.", "By the Boltzmann equation, phonons give a perfect crystal 14.0 μΩ cm at 300 K, as the inverse of its mean conductivity. It is 18.5 in the plane of a and b, and 9.47 along c.", "Carriers, in r²SCAN: a plasma energy of 3.92 eV, 0.39 states per eV per atom at the Fermi level, and a root mean square speed of 0.47 × 10⁶ m/s. The plasma energy is a root mean square over directions. It is 3.36 in the plane of a and b, and 4.84 along c. The density of states is averaged over much less than 0.1 eV, and a mean over that range differs from it.", "Scattering: λ = 0.18, and λ_tr = 0.20 with each collision counted by how much it turns the current. Half of λ_tr comes from phonons under 22.9 meV. The lifetime, by Drude's formula, is 22.8 fs.", "In μΩ cm, the resistivity is 1207 λ_tr over the square of the plasma energy in eV, times 0.90 for how fully 300 K excites the phonons, and times 0.99 for the rest: the current favours the states that scatter least, and the bands change within kT of the Fermi level. With only the temperature and the phonons' excitation changed, as in Ziman's formula, it rises by 0.401% per K at 300 K, and falls to 1.45 μΩ cm at 77 K, where that formula errs high. Half of the resistivity at 77 K comes from phonons under 18.5 meV.", "The mean free path, weighted by the current, is 11.7 nm. A square wire 8 nm wide along c, the best of three directions at right angles, would have 19.8 μΩ cm, if its walls scatter every electron diffusely. Wires in other directions may differ: in our two tests on cubic metals, they gave up to 7% more in NiAl, and about twice as much in ReO₃.", "By Drude's formula, the resistivity is scaled from the plasma energy on the Fermi surface's mesh to the converged one. The mean free path isn't scaled, and its change with the mesh isn't given. With an eighth of the points on the mesh for the Fermi surface, the resistivity comes out 2% lower, and the wire's differs by 1%. The full mesh's density of states is within 3% of the converged one. The phonons' own mesh wasn't refined. The phonons were calculated directly at none of the wavevectors that would double the primitive cell, so an instability there could be missed."]}, "run_times": {"this_property": ["r²SCAN single point, 2 runs (5 atoms): 3 s (128 k-points) and 7 s (1,200 k-points) on 4 vCPUs (AMD EPYC).", "r²SCAN relaxation (5 atoms, 512 k-points, 6 steps): 11 s on 4 vCPUs (AMD EPYC).", "r²SCAN DFPT electron–phonon coupling with its ground state, Boltzmann resistivity and Eliashberg equations (5 atoms, 9×9×9 k-mesh, 3×3×3 q-mesh, 22×22×22 fine k- and q-mesh): 17 min on 60 vCPUs (Intel Xeon).", "Together these used 17 vCPU-hours."]}}